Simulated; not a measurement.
{"formula": "KSmSe4", "space_group": "P4/nbm", "property": "refractive index and optical absorption", "method": {"name": "r²SCAN+rVV10 by independent particles, moved to HSE06's gap, without excitons, local fields, phonons or spin–orbit coupling", "program": "our DFT code", "known_error": "We have no test with 4f electrons held in the core, and in our tests on 54 other crystals with direct gaps over 1.2 eV, it missed the refractive index measured below the gap by 3% on average."}, "notes": ["Local fields, which are strong in a molecule or a molecular ion, would lower the index most along its bonds, and can halve the birefringence. The 4f electrons of Sm are held in the core, so every transition from or to them is missing, and the real crystal can absorb light below these onsets.", "The onsets share the error of HSE06's gap. In our tests on six semiconductors with 4f electrons in the core, HSE06's gap was narrower than the measured one, mostly an edge of absorption, by 0.35 eV on average and by up to 0.6.", "The remaining notes are on the crystal's structure and ground state.", "Sm is calculated as trivalent, with its 4f electrons held in the core, so their moment and levels are left out. Its PAW file is pslibrary's, regenerated with an added f projector that was set by agreement with VASP.", "Sm's empty 4f level may really lie below the conduction band, and narrow the gap."], "caution": "The crystal's structure or ground state is in some doubt; see the notes after the results.", "structure": {"origin_choice": 2, "cell": {"a": 6.296, "c": 8.2}, "sites": [["K", "2a", 0.25, 0.25, 0], ["Sm", "2b", 0.25, 0.25, 0.5], ["Se", "8m", 0.1154, 0.8846, 0.2857]], "relaxed_in": "r²SCAN+rVV10", "starting_structure": "a guess, made by putting other elements into another crystal's structure, and relaxing or resizing it with learned potentials"}, "values": {"refractive_index_at_long_wavelengths": 2.61, "electronic_permittivity": 6.81, "refractive_index_at_589_nm": 2.91, "refractive_index_at_589_nm_by_polarisation": {"across c": 3.14, "along c": 2.38}, "birefringence_at_long_wavelengths": 0.545, "birefringence_at_589_nm": 0.765, "abbe_number": null, "onset_of_direct_absorption_at_1_per_μm_eV": 2.33, "onset_above_band_gap_eV": 1.05, "onset_of_direct_absorption_at_10_per_μm_eV": 2.71, "direct_absorption_at_589_nm_per_μm": 0, "efficiency_of_an_ideal_solar_cell_0.5_μm_thick_by_direct_absorption_percent": 7.7}, "ground_state": {"method": "r²SCAN+rVV10", "program": "our DFT code", "energy_above_hull_meV_per_atom": 0, "magnetic_order_without_4f_moments": "none"}, "notes_on_the_results": {"notes": ["Every transition is moved up by 0.48 eV, which makes the least direct gap 2.16 eV, as in HSE06. The band gap in HSE06 is 1.28 eV, and without phonons nothing is absorbed between the two.", "The transition across r²SCAN+rVV10's least direct gap, at Γ, is forbidden or nearly so: its Kane energy 2|p|²/m is under 0.01 eV. The first transition at that point whose mean Kane energy is 1 eV or more lies 2.14 eV higher.", "Some polarisation reaches 1 per μm at 2.29 eV, and at 2.55 eV all of them do, a spread of 0.26 eV. By axis, it is first reached at 2.29 eV across c and 2.55 eV along c.", "Up to 9 eV, the mean ε₂, smoothed by 0.1 eV, has peaks of 4.2 at 3.2 eV, 12 at 4.3 eV, 7.8 at 6.6 eV and 6.6 at 7.7 eV.", "The mean index rises by 0.3752 from 656 to 486 nm, for an Abbe number of 5.1, which doesn't count, since the crystal absorbs at or near those wavelengths.", "Sunlight (AM1.5G) offers 36.3 mA/cm² above the band gap of 1.28 eV, of which a film 500 nm thick on a mirror, with no reflection at its front, absorbs 8.8 by direct transitions. With only the radiative loss of a perfect absorber with that gap, a film's efficiency would be 7.7%. With so indirect a gap a real film also absorbs with a phonon's help, as silicon does, and could be far more efficient.", "The remaining notes are on the crystal's structure and ground state.", "At its size, the gap in r²SCAN+rVV10 is typically 20 to 40% too narrow, by our tests, and can be under half the real one."]}, "run_times": {"this_property": ["Our DFT code, HSE06 single point with band energies (12 atoms, 54 k-points, bands at 6 k-points): 2.4 min on 16 vCPUs (Intel Xeon).", "Our DFT code, r²SCAN+rVV10 single point with independent-particle optics (12 atoms, 96 k-points, 48-point k-mesh for the optics, 153 bands, k·p interpolation between the k-points): 2.4 min on 4 vCPUs (Intel Xeon).", "Our DFT code, r²SCAN+rVV10 single point with independent-particle optics (12 atoms, 96 k-points, 1 k-point for the optics, 32 empty bands): 36 s on 4 vCPUs (Intel Xeon).", "Together these used 50 vCPU-minutes."]}}